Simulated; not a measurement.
{"formula": "Cu10Zn", "space_group": "C2/m", "property": "optical response and colour of a metal", "method": {"name": "r²SCAN", "program": "dft", "known_error": "In our tests on 21 metals, its reflectance near 633 nm missed the measured one by 4 percentage points in the median, but by 19 to 28 in copper, TiN and AuAl₂, and in an earlier test by 38 in VN."}, "notes": ["The spectrum is that of independent particles, without local fields or spin–orbit coupling. The free electrons' damping isn't calculated, but taken as 0.1 eV. The transitions between bands are smeared by 0.1 eV, and their lifetimes, which would smooth peaks and dips, are left out.", "A reflectance is a flat surface's at normal incidence, and the colour is that of its mirror reflection in daylight. They and ε are means over polarisations. The film is free-standing and has that mean ε, and the sunlight is AM1.5G. The sphere is far smaller than the wavelength, and a value for a range is a mean over photon energy.", "r²SCAN puts the filled d bands of Cu too high, so any transitions from them begin too low, in a true metal by some tenths of an eV.", "The lowest plasmon is taken as the first energy at which ε₁ rises through zero with an ε₂ under 2, or under 5 if that zero is sharp. The strongest peak of energy loss can lie far higher. Over 8 eV ε₁ often grazes zero, so the plasmon can be many eV wide, and another zero could have counted. Its energy hasn't been tested against measurement."], "values": {"unscreened_plasma_energy_of_free_electrons_eV": 8.84, "least_unscreened_plasma_energy_over_polarisations_eV": 8.71, "polarisation_of_plasmon_and_onset": "none, as they are those of the mean ε", "lowest_plasmon_eV": 10.44, "interband_onset_eV": null, "reflectance_percent": {"450 nm": 57, "550 nm": 68, "633 nm": 77, "650 nm": 81}, "permittivity_at_633_nm": {"ε1": -11, "ε2": 6.1}, "interband_ε2": {"0.5 eV": 15, "0.75 eV": 4.1, "1 eV": 1.8, "1.25 eV": 0.96, "1.5 eV": 0.66, "2 eV": 5.6, "3 eV": 6.5, "5 eV": 7.3}, "plasmonic_quality_−ε1/ε2_at_633_nm": 1.8, "colour_CIELAB": {"L*": 86, "a*": 2, "b*": 10, "C*": 10}, "sunlight_absorbed_by_an_opaque_piece_percent": 18, "daylight_through_a_10_nm_film_percent": 43, "width_of_hyperbolic_range_eV": 0.0, "absorption_of_a_small_sphere_in_water_um2_per_um3": {"400 to 700 nm": 29, "700 to 1350 nm": 0.7}, "mean_interband_ε2_from_800_to_2500_nm": 3.1}, "structure": {"cell": {"a": 12.951, "b": 3.604, "c": 5.672, "beta": 105.29}, "sites": [["Cu", "4i", 0.0915, 0, 0.4565], ["Cu", "4i", 0.183, 0, 0.9097], ["Cu", "4i", 0.2729, 0, 0.3642], ["Cu", "4i", 0.3624, 0, 0.8159], ["Cu", "4i", 0.4537, 0, 0.2747], ["Zn", "2a", 0, 0, 0]], "relaxed_in": "r²SCAN", "starting_structure": "a guess, made by putting other elements into another crystal's structure, and relaxing or resizing it with learned potentials"}, "ground_state": {"method": "r²SCAN", "program": "dft", "energy_above_hull_meV_per_atom": 2, "magnetic_order": "none"}, "notes_on_the_results": {"notes": ["The free electrons' plasma energy is 8.84 eV (8.9 along b, 8.9 nearly perpendicular to the ab plane and 8.7 at 3° from a). With the transitions between bands, the lowest plasmon lies at 10.44 eV, where the mean ε₁ rises through zero and ε₂, with the free electrons' part, is 1.7.", "Up to 8 eV, the mean ε₂ of the transitions between bands has local peaks of 6.8 at 2.4 eV and 7.3 at 5.0 eV. It is already over 1 at 0.3 eV, the lowest energy that is looked at, so no onset is given. But it falls under 1 higher up. Counting only energies below 5 eV, it stays there longest from 1.24 eV, and that stretch ends at 1.68 eV. A clear window, in which it stays under 1 just above the plasmon, is looked for only where the plasmon lies under 5 eV.", "The absorption of a small sphere of it in water has no strong, clear peak between 0.5 and 5 eV, but rises to 68 μm² per μm³ by 5 eV. The sphere's plasmon needs ε₁ near −3.5 and a small ε₂."]}, "run_times": {"this_property": ["r²SCAN single point with independent-particle optics (11 atoms, 450 k-points, 145 bands, k·p interpolation between the k-points): 92 s on 16 vCPUs (AMD EPYC)."]}}